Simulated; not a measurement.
{"title": "Zr dissolved in Ni₂Al₃", "series": ["Guests in Ni₂Al₃, on the Al site", "Guests in Ni₂Al₃, on the Ni site", "Zr in intermetallic compounds, on a host atom's site"], "method": "Plane-wave PAW DFT in our DFT code, in a neutral periodic cell of the ideal crystal, of fixed size, at 0 K, with no zero-point energy or spin–orbit coupling. The learned potential PET-MAD-S 1.6 proposed starting structures, and gives none of the values. r²SCAN relaxed them with quicker settings: a 2×2×2 k-mesh, a smearing of 0.2 eV, coarser grids, larger cores for a host's late metals, and plane waves that fade out around 390 eV. r²SCAN's energies are single points at those structures, on a 6×6×6 mesh (interpolated from a coarser one) with that cutoff at 510 eV and a search for lower electronic and magnetic states, and are extrapolated from a smearing of 0.1 eV to none. PBEsol, RPBE and optB86b-vdW gave single points on the coarse mesh, with spin only where r²SCAN has moments and with those structures stretched to each one's own lattice, and take r²SCAN's correction for the mesh.", "definitions": "A solution energy is that of putting one guest atom in the crystal, and is positive where that costs energy. The guest comes from hexagonal close-packed Zr. A removed host atom goes to a reservoir at either of two limits. Each is where the host meets that pure element (face-centred cubic Ni; face-centred cubic Al) or, if that comes first, where the other element's vacancies cost nothing. Each method has its own limits, which are named as in r²SCAN. These are outer bounds, which ignore antisites, the host's other compounds and any that the guest would form. A relaxation volume is by how much the defect would swell the crystal at a fixed shape (which the bulk modulus also assumes), from the cell's pressure. The strain energy is roughly what that swelling would take off the solution energy, and hasn't been taken off. A route's highest saddle includes the making of any vacancy, and so is its activation energy in equilibrium, along its easiest direction. Routes and sites that aren't listed aren't compared, and may be lower.", "known_errors": "These solution energies haven't been checked against measurements. In compounds, activation energies were on average 51% off the measured ones, and 9 of 10 were too high. That misses our mark for the values. In tests, a final mesh 1.6 times as dense moved 9 solution energies by 0.03 eV on average (0.9% of their size, and 0.06 eV at most). Cells of twice the size moved 15 solution energies by 0.05 eV on average (1.4% of their size, and 0.19 eV at most). VASP in our DFT code's place moved 9 solution energies by 0.01 eV on average (0.3% of their size, and 0.03 eV at most).", "doubts": ["Some of these results are doubtful; see the notes after them."], "host": {"name": "Ni₂Al₃", "structure": "Ni₂Al₃ type", "space_group": "P-3m1 (164)", "r²SCAN lattice constants, Å": [4.005, 4.005, 4.869], "r²SCAN bulk modulus, GPa": 145, "supercell": "90 sites, at least 11.96 Å from their images", "formation energy, eV per atom": {"r²SCAN": -0.64, "PBEsol": -0.62, "RPBE": -0.6, "optB86b-vdW": -0.62}, "r²SCAN mean Bader charges, e": {"Ni": -2.75, "Al": 1.83}, "r²SCAN chemical potentials, in eV from the pure elements'": {"Ni-rich": {"Ni": 0.0, "Al": -1.06}, "Al-rich": {"Ni": -1.6, "Al": 0.0}}}, "sites": {"on the Ni site": {"solution energy, eV": {"against pure Ni": {"r²SCAN": 2.78, "PBEsol": 2.67, "RPBE": 2.49, "optB86b-vdW": 2.66}, "Ni-rich": {"r²SCAN": 2.78, "PBEsol": 2.67, "RPBE": 2.49, "optB86b-vdW": 2.66}, "Al-rich": {"r²SCAN": 1.19, "PBEsol": 1.12, "RPBE": 1.0, "optB86b-vdW": 1.11}}, "agreement": "r²SCAN, PBEsol, RPBE and optB86b-vdW put its value against pure Ni from 2.49 to 2.78 eV, a spread of 10% of r²SCAN's value.", "in r²SCAN": {"guest's nearest atoms' distances, Å": {"Al": [2.65, 2.65, 2.65, 2.66, 2.68, 2.69, 2.81, 2.86], "Ni": [2.75, 2.75, 2.91, 2.91, 2.93]}, "guest's Bader charge, e": 0.93, "guest's Bader volume, Å³": 14.9, "guest's moment, μB": 0.0, "relaxation volume, Å³": 16.1, "those distances in the perfect crystal, Å": {"Al": [2.42, 2.42, 2.42, 2.42, 2.44, 2.52, 2.52, 2.52], "Ni": [2.72, 2.72, 2.72]}, "guest's distance from the site, Å": 2.78, "largest move of a host atom, Å": 0.52, "strain energy of the fixed cell, eV": 0.1, "atoms around the guest (x y z from it, Å)": "Al 0.00 -2.58 -0.59; Al 2.29 1.21 -0.57; Al -2.29 1.21 -0.57; Al 0.00 2.51 0.88; Al 2.18 -1.29 0.90; Al -2.18 -1.29 0.90; Ni 1.96 -1.14 -1.56; Ni -1.96 -1.14 -1.56; Al 0.00 -0.03 -2.81; Al 0.00 -0.02 2.86; Ni 1.96 1.12 1.83; Ni -1.96 1.12 1.83; Ni 0.00 -2.28 1.84"}}, "on the Al site": {"solution energy, eV": {"against pure Al": {"r²SCAN": 1.21, "PBEsol": 1.14, "RPBE": 1.04, "optB86b-vdW": 1.13}, "Ni-rich": {"PBEsol": 0.1, "RPBE": 0.05, "optB86b-vdW": 0.1}, "Al-rich": {"r²SCAN": 1.21, "PBEsol": 1.14, "RPBE": 1.04, "optB86b-vdW": 1.13}}, "in r²SCAN": {"guest's nearest atoms' distances, Å": {"Ni": [2.47, 2.54, 2.56, 2.56, 2.56], "Al": [2.85, 2.85, 2.85, 2.97, 2.97, 2.97]}, "guest's Bader charge, e": 1.49, "guest's Bader volume, Å³": 14.0, "guest's moment, μB": 0.0, "relaxation volume, Å³": 10.0, "those distances in the perfect crystal, Å": {"Ni": [2.42, 2.44, 2.52, 2.52, 2.52], "Al": [2.73, 2.73, 2.73, 2.88, 2.88, 2.88]}, "guest's distance from the site, Å": 0.04, "largest move of a host atom, Å": 0.15, "strain energy of the fixed cell, eV": 0.04, "atoms around the guest (x y z from it, Å)": "Ni 0.00 0.00 2.47; Ni 0.00 0.00 -2.54; Ni -2.02 1.17 -1.04; Ni 2.02 1.17 -1.04; Ni 0.00 -2.33 -1.04; Al 2.12 1.22 1.46; Al -2.12 1.22 1.46; Al 0.00 -2.45 1.46; Al 0.00 2.34 -1.83; Al -2.03 -1.17 -1.83; Al 2.03 -1.17 -1.83", "each Wyckoff site's energy over the lowest, with the quicker settings, eV": [["1a", 0.04], ["2d", 0.0]]}}}, "compared": {"Ni-rich": {"lowest of these sites": {"r²SCAN": "Al site", "PBEsol": "Al site", "RPBE": "Al site", "optB86b-vdW": "Al site"}, "each route's highest saddle over the guest on its lowest site, eV": {"by Ni vacancies": {"r²SCAN": 6.82, "PBEsol": 6.51, "RPBE": 6.1, "optB86b-vdW": 6.33}, "by Al vacancies": {"r²SCAN": 2.75, "PBEsol": 2.52, "RPBE": 2.3, "optB86b-vdW": 2.35}}, "lowest of these routes": {"r²SCAN": "by Al vacancies", "PBEsol": "by Al vacancies", "RPBE": "by Al vacancies", "optB86b-vdW": "by Al vacancies"}}, "Al-rich": {"lowest of these sites": {"r²SCAN": "Ni site", "PBEsol": "Ni site", "RPBE": "Ni site", "optB86b-vdW": "Ni site"}, "each route's highest saddle over the guest on its lowest site, or in a pair with a vacancy where that lies lower, eV": {"by Ni vacancies": {"r²SCAN": 2.59, "PBEsol": 2.38, "RPBE": 2.17, "optB86b-vdW": 2.23}, "by Al vacancies": {"r²SCAN": 3.84, "PBEsol": 3.58, "RPBE": 3.33, "optB86b-vdW": 3.39}}, "such a pair's depth under the lowest site, with its vacancy paid for and with no clusters, eV": {"on Ni sites": {"r²SCAN": 0.0, "RPBE": -0.08, "optB86b-vdW": -0.05}}, "lowest of these routes": {"r²SCAN": "by Ni vacancies", "PBEsol": "by Ni vacancies", "RPBE": "by Ni vacancies", "optB86b-vdW": "by Ni vacancies"}}}, "notes_on_the_results": {"doubts": ["The route by Ni vacancies has doubts, which its own record lists.", "The route by Al vacancies has doubts, which its own record lists."]}, "run_times": ["r²SCAN relaxation of the perfect supercell, in our DFT code (90 atoms): 26 s on 16 vCPUs (AMD EPYC).", "r²SCAN single points at the full cutoff, on the fine mesh with a search for lower electronic states, and on the coarse mesh, in our DFT code, 3 runs (90 atoms): 25 to 30 s each on one H100.", "single points in PBEsol, RPBE, optB86b-vdW, in our DFT code, 3 runs (90 atoms): 9 to 11 s each on one H100.", "relaxations of a reference crystal or molecule in each functional, in our DFT code, 8 runs (1 to 5 atoms): 6 to 34 s each on 8 vCPUs (AMD EPYC, Intel Xeon).", "a search for single sites' forms with the learned potential PET-MAD-S 1.6, which only proposes structures, 2 runs (90 atoms): 113 to 135 s each on 4 vCPUs (AMD EPYC).", "r²SCAN relaxations of one site, in our DFT code, 2 runs (90 atoms): 56 to 144 s each on 8 vCPUs (AMD EPYC 9755)."]}